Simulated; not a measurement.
{"formula": "TiNi2Rh", "space_group": "P4/mmm", "property": "Bader charges", "method": {"name": "r²SCAN, with Bader's analysis of the density", "program": "our DFT code", "known_error": "In our tests on over 100 crystals, our DFT code's and VASP's mean charges of an element differed by 0.01 e in the median, and by about 0.3 e at most, in perchlorates, where our DFT code's match a calculation with all the electrons."}, "notes": ["A Bader charge is not an oxidation state: in a salt it's usually smaller, and in an alloy it also counts how the atoms share the space.", "Our own script averages the atoms' charges, and gives any maximum of the density on a bond between two like atoms of a non-metal or metalloid to those atoms.", "Electrons between the atoms, as in an electride, count as an atom's unless the density has a maximum there."], "caution": "The crystal's structure or ground state is in some doubt; see the notes after the results.", "structure": {"cell": {"a": 3.615, "c": 3.774}, "sites": [["Ti", "1a", 0, 0, 0], ["Ni", "2e", 0, 0.5, 0.5], ["Rh", "1c", 0.5, 0.5, 0]], "relaxed_in": "r²SCAN", "starting_structure": "a calculated one from the Alexandria database"}, "values": {"mean_charges_e": {"Ti": 1.5, "Ni": -0.32, "Rh": -0.85}, "mean_basin_volumes_Å3": {"Ti": 8.8, "Ni": 12.1, "Rh": 16.3}}, "ground_state": {"method": "r²SCAN", "program": "our DFT code", "energy_above_hull_meV_per_atom": 0, "magnetic_order": "ferromagnetic"}, "notes_on_the_results": {"notes": ["The remaining notes are on the crystal's structure and ground state.", "DFT often gives a metal weak moments that the real one lacks, so this one's may not be real."]}, "run_times": {"this_property": ["Our DFT code, r²SCAN single point with Bader charges (4 atoms, 4,056 k-points, spin-polarised): 68 s on 4 vCPUs (AMD EPYC)."]}}